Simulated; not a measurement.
{"formula": "Sn3N4", "space_group": "Fd-3m", "property": "relaxed structure and ground state", "method": {"name": "BLYP", "program": "dft", "in_general": "The crystal is relaxed with density functional theory in a plane-wave PAW code, using BLYP, a GGA functional, with spin. DFT starts from a learned potential's guess (PET-MAD or PET-OMat) where that lies near the starting structure, and from the starting structure too where the guess goes far. A few collinear magnetic orders are tried wherever a moment survives, and the relaxation keeps the starting symmetry unless such an order lowers it. All this is at 0 K, for perfectly ordered crystals, without zero-point energy, spin–orbit coupling, a Hubbard U or long-range dispersion forces."}, "structure": {"origin_choice": 2, "cell": {"a": 9.266}, "sites": [["Sn", "8a", 0.125, 0.125, 0.125], ["Sn", "16d", 0.5, 0.5, 0.5], ["N", "32e", 0.2594, 0.2594, 0.2594]], "relaxed_in": "BLYP", "starting_structure": "a calculated one from the Materials Project", "before_relaxation": {"space_group": "Fd-3m", "origin_choice": 2, "cell": {"a": 9.048}, "sites": [["Sn", "8a", 0.125, 0.125, 0.125], ["Sn", "16d", 0.5, 0.5, 0.5], ["N", "32e", 0.259, 0.259, 0.259]]}}, "values": {"volume_Å3_per_atom": 14.21, "density_g_per_cm3": 6.88, "formation_energy_eV_per_atom": 0.473, "band_gap_eV": 0.0, "magnetic_order": "none"}, "notes_on_the_results": {"notes": ["Relaxed Sn₃N₄: space group Fd-3m, 14 atoms in the primitive cell, 14.21 Å³ per atom, 6.88 g/cm³", "Neighbours: Sn1 has 4 N at 2.16 Å [SnN₄ tetrahedron]. Sn2 has 6 N at 2.23 Å [SnN₆ octahedron, angles 85 to 95°]. N has 4 Sn (1 at 2.16 and 3 at 2.23 Å). The shortest Sn–Sn distance is 3.28 Å.", "Formation energy: 0.473 eV per atom, from grey Sn (space group Fd-3m) and N₂ molecules.", "Magnetism: no moments survive from a start with parallel spins.", "Band gap (BLYP): none, or under 0.05 eV, as the valence and conduction bands touch or nearly do. The density of states at the Fermi level, averaged over about 0.1 eV, is under 0.02 per eV per atom."]}, "run_times": {"this_calculation": ["BLYP single point, 4 runs (14 atoms): from 3 s (6×6×6 k-mesh, light settings) to 5 s (432 k-points) on 4 vCPUs (AMD EPYC), summing to 16 s.", "BLYP relaxation, 2 runs (14 atoms): 5 s (5×5×5 k-mesh, 5 steps) and 5 s (6×6×6 k-mesh, 3 steps) on 4 vCPUs (AMD EPYC).", "BLYP single point with band energies, 2 runs (14 atoms, 6×6×6 k-mesh): 4 s (bands at 2 k-points) and 5 s (bands at 45 k-points) on 4 vCPUs (AMD EPYC).", "BLYP single point with band energies (14 atoms, 6×6×6 k-mesh, bands at 145 k-points): 18 s on 16 vCPUs (Intel Xeon).", "Together these used 7.1 vCPU-minutes."]}}